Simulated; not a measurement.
{"what": "Modifying a surface, as before an etch: OH replaced by Cl, on β-Si₃N₄(0001) with 6.0 OH and 6.0 NH per nm²", "coverage": "3 exchanges in the cell, which is 2.0 per nm², or 1 for each (1×1) cell of the unreconstructed face", "series": "The coverage changes, through 1, 3, 6 and 9 in the cell.", "method": "Plane-wave PAW DFT in our DFT code, with a smooth cutoff centred on 570 eV, a Γ-centred 2×2 mesh, a dipole correction, and Gaussian smearing of 0.02 eV, extrapolated to zero. Slabs and gases were relaxed in r²SCAN+rVV10. RPBE, rev-vdW-DF2 and HSE06 are single points on the r²SCAN+rVV10 structures and lattice, and of those only rev-vdW-DF2 has dispersion. The cell keeps the untreated lattice, so a modified layer can be strained. Energies have no zero-point, thermal or spin–orbit terms, and none is a barrier. Each slab's energy had a search for lower electronic states, spin-polarised ones included (a lighter one in HSE06). Each gas is the lowest of a few shapes, in each functional's own lowest spin, which needn't be the measured ground state.", "starting_surface": "H₃₆N₆₀O₉Si₄₅, over 149.9 Å². The slab was cut from the bulk crystal, with five atomic planes. Its lowest layers are held at the bulk's places, and their cut bonds are capped with H. Its top was annealed with the learned potential PET-MAD-S 1.6, and r²SCAN+rVV10 then chose among several forms. The crystal's own narrow channels run straight through the slab, to its held back. Its lowest empty level lies at its back.", "search": "Basin hopping with short anneals, on the learned potentials PET-MAD-XS and PET-MAD-S (1.6), which have no spin, tried 5,440 structures, with the added atoms on the surface, in its bonds and beneath it. The lowest structures with other added elements were also tried here, first on a learned potential. The surface's own atoms could move, but none was added or lost beyond the exchange, which fixes only the net composition. A structure didn't count if a molecule had come off (but for a hydride that hydrogen bonds hold), if two like added atoms had bonded, if one lay among the held atoms, or if it stood over 6 Å above the starting top. DFT calculated 16 of them and relaxed 14, with PET-MAD-S choosing the optimiser's steps. The lowest in this cell needn't be the real surface's form, nor one that it can reach.", "known_errors": "This surface's values haven't been checked against measurements. On elemental metals, r²SCAN+rVV10 overbound 14 measured adatoms by a mean 12% of their bonds (0.41 eV), and RPBE erred by 5%. Against nine measured enthalpies of reactions among main-group gases, the bare electronic energies were off by a mean 2% (0.16 eV) in r²SCAN+rVV10, 8% in RPBE, 5% in rev-vdW-DF2 and 2% in HSE06. Against four of tungsten's fluorides, which also lack spin–orbit coupling, r²SCAN+rVV10 overbound by a mean 7% (0.9 eV). Removal energies haven't been checked against measurements, and aren't etch rates. They can jump by several eV between coverages, with how well the hole heals. Of about 1,600 whose remaining atoms another calculation also reached, a fifth were over 10% lower with the rest in its lowest known form. RPBE's removal energies can be far below the others'. In one test each on Si, TiN and HfO₂, relaxing the slabs in RPBE at its own volume raised them by 1, 5 and 19% (up to 0.65 eV), which closed under a fifth of that difference. A second search, twice as hard and from another seed, ended over 0.05 eV a cell above or below the first in 3 of 78 plain overlayers, and in 33 of 76 rebuilt layers. Those 33 differed by a median 3% of the mean reaction energy (0.04 eV), and four by over 10%. On the same structures and one k-point, VASP differed from our DFT code by a mean 0.7% in both 173 reaction energies (0.01 eV) and 100 removal energies (0.03 eV).", "lowest_structure_in_r²SCAN+rVV10": "The added atoms lie on the surface, and break none of its back bonds.", "reaction_energies_eV (negative is downhill)": [{"reaction": "OH(surface) + HCl(g) → Cl(surface) + H₂O(g)", "mean_from_the_starting_surface": {"r²SCAN+rVV10": 0.26, "RPBE": 0.24, "rev-vdW-DF2": 0.23, "HSE06": 0.26}, "methods_on_its_sign": "they agree", "mean_from_1_to_3_in_the_cell": {"r²SCAN+rVV10": 0.23, "RPBE": 0.21, "rev-vdW-DF2": 0.2, "HSE06": 0.24}}, {"reaction": "OH(surface) + 1/2 Cl₂(g) → Cl(surface) + 1/2 O₂(g) + 1/2 H₂(g)", "mean_from_the_starting_surface": {"r²SCAN+rVV10": 1.78, "RPBE": 1.69, "rev-vdW-DF2": 1.8, "HSE06": 1.9}, "methods_on_its_sign": "they agree"}], "the_modified_layer": {"about": "All in r²SCAN+rVV10, as means over each group. For the surface's own atoms, two numbers are the values before and after the modification. Bonds are judged by distance. A back bond joins two of the starting surface's atoms, other than H and terminal groups, and counts as broken once it's 25% longer or another atom has gone into it. ICOHP (more negative for a stronger covalent bond, and not a bond energy) and the bond order ICOBI come from our DFT code's own, still provisional projection, and compare only between bonds of the same elements. Bader's charges are left out where their basins are in doubt. Löwdin's depend on the projection, and show only trends.", "added_atoms": [{"atoms": "3 Cl, bonded to 1 Si", "height_over_those_Å": 1.79, "Bader_charge_e": -0.79, "Löwdin_charge_e": -0.26, "Cl–Si": {"length_Å": 2.072, "ICOHP_eV": -7.43, "ICOBI": 0.84}}], "lowest_and_highest_added_atom_over_the_starting_top_Å": [0.47, 0.47], "mean_distance_to_the_nearest_like_added_atom_Å": {"Cl": 4.67}, "the_surface's_atoms": [{"atoms": "3 Si, bonded to 1 Cl of the added atoms", "rise_Å": -0.01, "Bader_charge_e": [3.25, 3.18], "change_of_Löwdin_charge_e": -0.16, "back_bonds_an_atom": {"before": 3.0, "kept": 3.0}, "kept_back_bonds": {"to": "N", "length_Å": [1.724, 1.716], "ICOHP_eV": [-8.18, -8.15], "ICOBI": [0.781, 0.806]}}], "broken_back_bonds_in_the_cell": 0}, "levels_eV": {"about": "The edges are the highest filled and lowest empty levels on the mesh, from the vacuum over the top face. The whole slab's are often states of its untreated back, so the upper half's take only levels with a third or more of their weight above about the starting slab's middle, and can jump by 1 eV or more as a level crosses that share. They are a thin slab's, which may be surface states, and aren't the bulk's ionisation energy or electron affinity.", "edges": {"r²SCAN+rVV10": {"before": {"whole_slab": [-6.61, -1.92], "upper_half": [-6.83, -1.44]}, "after": {"whole_slab": [-6.49, -1.81], "upper_half": [-6.6, -1.28]}}, "HSE06": {"before": {"whole_slab": [-7.24, -2.17], "upper_half": [-7.47, -1.27]}, "after": {"whole_slab": [-7.12, -2.06], "upper_half": [-7.24, -1.14]}}}, "rise_of_the_vacuum_level_over_the_held_atoms'_potential": {"r²SCAN+rVV10": -0.11, "RPBE": -0.09, "rev-vdW-DF2": -0.12, "HSE06": -0.11}}, "other_structures": {"others_that_r²SCAN+rVV10_relaxed_to_within_0.01_to_0.2_eV_a_cell": 5, "some_with_other_sites_or_bonds (which needn't be the next lowest)": [{"r²SCAN+rVV10_energy_above_this_one_eV_a_cell": 1.18, "added_atoms": "3 Cl bonded to 1 Si. Broken bonds of the surface's own: 1. New ones: 1."}]}, "structure": {"about": "Relaxed in r²SCAN+rVV10, in Cartesian Å, and without its 81 deepest atoms.", "cell": [[13.158, 0.0, 0.0], [-6.579, 11.395, 0.0], [0.0, 0.0, 28.0]], "added": ["Cl 2.04 8.93 10.79", "Cl 6.71 8.96 10.79", "Cl 4.41 4.90 10.79"], "others": ["O 10.89 1.09 10.33", "O 8.65 5.22 10.33", "O 0.19 5.09 10.33", "O 2.06 1.38 10.33", "O -2.23 8.69 10.33", "O 6.75 1.32 10.33", "H 11.83 1.34 10.32", "H 8.41 4.28 10.32", "H -0.50 5.77 10.31", "H -1.30 8.96 10.30", "H 1.83 0.44 10.30", "H 6.04 1.99 10.30", "H 6.00 6.49 9.78", "H 2.62 6.75 9.78", "H 4.54 9.55 9.78", "H 9.50 2.68 9.65", "H -0.49 3.09 9.65", "H -2.43 5.63 9.65", "H -0.48 10.72 9.64", "H -3.63 10.25 9.64", "H 4.11 1.82 9.64", "N 2.17 3.77 9.12", "N 8.76 0.03 9.12", "N -4.35 7.59 9.12", "Si 1.52 2.19 9.01", "Si 7.72 1.39 9.01", "Si -2.66 7.82 9.01", "Si 3.86 4.01 9.01", "Si 7.76 8.94 9.01", "Si 1.54 9.85 9.01", "Si 10.46 0.24 9.00", "Si 8.14 6.01 9.00", "Si 1.14 5.14 9.00", "N -1.98 6.25 8.97", "N -0.18 2.39 8.97", "N 8.74 2.76 8.97", "N 4.56 2.44 8.97", "N -4.39 10.32 8.97", "N -0.16 10.03 8.97", "N 4.55 10.08 8.92", "N 6.45 6.21 8.92", "N 2.15 6.50 8.92", "N 10.97 3.80 7.66", "N -2.19 11.40 7.66", "N 4.39 7.60 7.65", "N 6.80 9.01 7.57", "N 4.41 4.80 7.57", "N 1.95 8.98 7.57", "Si 5.07 9.19 7.57", "Si 2.67 7.39 7.57", "Si 5.42 6.21 7.57", "Si -3.91 11.20 7.56", "Si 5.07 1.59 7.56", "Si -1.16 10.00 7.56", "Si 9.25 3.61 7.56", "Si -1.17 2.41 7.56", "Si -1.50 5.38 7.56", "N 1.94 1.36 7.55", "N 6.79 1.44 7.55", "N -2.15 8.59 7.55", "N 8.56 5.19 7.53", "N 10.97 1.02 7.53", "N 0.21 5.19 7.53"]}, "run_times": ["r²SCAN+rVV10 relaxation of the starting surface in our DFT code, with other functionals' single points (150 atoms): 835 s on 16 vCPUs (AMD EPYC).", "r²SCAN+rVV10 relaxations of a gas in our DFT code, with other functionals' single points, 5 runs (2 to 3 atoms): 29 to 800 s each on 8 vCPUs (AMD EPYC).", "relaxations with the treatment undone, on the learned potential PET-MAD-S (1.6): 431 s on 16 vCPUs (Intel Xeon).", "HSE06 single points in our DFT code, from r²SCAN+rVV10's states, 2 runs (147 to 150 atoms): 35 to 41 s each on one H100.", "basin hopping on the learned potentials PET-MAD-XS and PET-MAD-S (1.6), 2 runs (147 atoms): 3,598 to 3,883 s each on 16 vCPUs (AMD EPYC).", "r²SCAN+rVV10 relaxations of a coverage's candidates in our DFT code, with other functionals' single points (147 atoms): 3,689 s on 16 vCPUs (Intel Xeon).", "relaxations with a learned potential, and not DFT (147 atoms): 1 s on one shared H100.", "a look for atoms to remove, on the learned potential PET-MAD-S (1.6): 2 s on 16 vCPUs (Intel Xeon)."]}